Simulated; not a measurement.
{"formula": "Zr2Ni2AlSb", "space_group": "I-42d", "property": "elastic stiffness", "method": {"name": "r²SCAN, from the stresses under strains of about 1% with the atoms relaxed, at 0 K", "program": "dft", "known_error": "In our tests of r²SCAN on semiconductors and insulators without moments, the bulk modulus was typically 6% from the measured one (167 crystals), and the shear modulus 4%, mostly too high (57)."}, "notes": ["The constants are the independent ones, in Voigt's notation, with x along a and y in the plane of a and b.", "The first three moduli are a polycrystal's, as Hill's means of Reuss's and Voigt's bounds, and they give the sound speeds and the Debye temperature. The hydrostatic bulk modulus is a single crystal's, in the limit of zero pressure. The minimum conductivity is Cahill's estimate of what vibrations alone would carry in the same solid fully disordered, at high temperature, and isn't the crystal's.", "An elastically stable crystal can still have unstable vibrations.", "The values leave out spin–orbit coupling.", "The remaining notes are on the crystal's structure and ground state.", "In an intermetallic compound, boride, carbide or silicide of a transition metal, the gap in r²SCAN can be too wide as well as too narrow."], "values": {"bulk_modulus_GPa": 133, "shear_modulus_GPa": 81.3, "young_modulus_GPa": 202, "poisson_ratio": 0.25, "elastically_stable": true, "elastic_constants_GPa": {"C11": 258, "C12": 71.9, "C13": 70.5, "C33": 251, "C44": 74.5, "C66": 74.8}, "density_g_per_cm3": 6.82, "hydrostatic_bulk_modulus_GPa": 133, "bulk_modulus_bounds_GPa": [133, 133], "shear_modulus_bounds_GPa": [80.8, 81.7], "universal_anisotropy_index": 0.06, "bulk_over_shear_modulus": 1.63, "young_moduli_along_x_y_z_GPa": [227, 227, 221], "linear_compressibilities_along_x_y_z_per_TPa": [2.48, 2.48, 2.59], "longitudinal_sound_speed_km_per_s": 5.94, "transverse_sound_speed_km_per_s": 3.45, "mean_sound_speed_km_per_s": 3.83, "debye_temperature_K": 434, "minimum_lattice_thermal_conductivity_W_per_m_K": 1.0}, "structure": {"cell": {"a": 6.022, "c": 12.049}, "sites": [["Zr", "8c", 0, 0, 0.244], ["Ni", "8d", 0.2454, 0.25, 0.125], ["Al", "4a", 0, 0, 0], ["Sb", "4b", 0, 0, 0.5]], "relaxed_in": "r²SCAN", "starting_structure": "a calculated one from the Open Quantum Materials Database"}, "ground_state": {"method": "r²SCAN", "program": "dft", "energy_above_hull_meV_per_atom": 0, "magnetic_order": "none"}, "run_times": {"this_property": ["r²SCAN relaxation in a fixed cell for the elastic constants, 4 runs (12 atoms, 245 k-points, 4 steps): 27 to 45 s each on 16 vCPUs (AMD EPYC), summing to 2.5 min."]}}